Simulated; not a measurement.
{"formula": "ZnMn3O10", "space_group": "P1", "property": "refractive index and optical absorption", "method": {"name": "r²SCAN+U+rVV10 by independent particles, moved to HSE06's gap, without excitons, local fields, phonons or spin–orbit coupling", "program": "dft", "known_error": "We have no test on magnets, and in our tests on 54 other crystals with direct gaps over 1.2 eV, it missed the refractive index measured below the gap by 3% on average."}, "notes": ["Those differ slightly, which adds to the error of any difference between the runs, and can by itself fail a check.", "In a magnet one shift for all transitions is crude, and those within an ion's own shell, which colour many such crystals, are missing. Local fields would lower the index and the absorption most for light polarised perpendicular to its layers. In our tests on four layered semiconductors, that index less the one within the layers was 0.2 to 0.6 too high, so a large birefringence may be half the real one, and a small one many times too small or of the wrong sign.", "Local fields, which are strong in an O–O pair, would lower the index most along its bond, and can halve the birefringence.", "The onsets share the error of HSE06's gap. In our tests on 44 magnetic insulators of 3d metals, HSE06 missed the measured gap, mostly an edge of absorption, by 0.7 eV on average, and was usually too wide.", "Coordinates of k are in the reciprocal axes of the conventional cell.", "The remaining notes are on the crystal's structure and ground state.", "In our tests on oxides, the gap in r²SCAN with a U missed measured ones by 0.5 eV on average, and was about as often too wide as too narrow.", "r²SCAN+U+rVV10 can choose the wrong magnetic order, or give one to a crystal that really has none."], "caution": "The crystal's structure or ground state is in some doubt; see the notes after the results.", "values": {"refractive_index_at_long_wavelengths": 2.05, "electronic_permittivity": 4.23, "refractive_index_at_589_nm": 2.14, "refractive_index_at_589_nm_by_polarisation": {"perpendicular to the ab plane": 1.9, "at 56° from a": 2.25, "at 27° from b": 2.26}, "birefringence_at_long_wavelengths": 0.321, "birefringence_at_589_nm": 0.363, "abbe_number": 16, "onset_of_direct_absorption_at_1_per_μm_eV": 3.48, "onset_above_band_gap_eV": 0.08, "onset_of_direct_absorption_at_10_per_μm_eV": 4.21, "direct_absorption_at_589_nm_per_μm": 0, "efficiency_of_an_ideal_solar_cell_0.5_μm_thick_by_direct_absorption_percent": 1.2}, "structure": {"cell": {"a": 7.561, "b": 7.563, "c": 7.864, "alpha": 66.36, "beta": 84, "gamma": 60.14}, "sites": [["Zn", "1a", 0, 0, 0], ["Zn", "1a", 0.0608, 0.7877, 0.4362], ["Mn", "1a", 0.1732, 0.1779, 0.2187], ["Mn", "1a", 0.3161, 0.4654, 0.218], ["Mn", "1a", 0.4585, 0.7504, 0.2181], ["Mn", "1a", 0.6027, 0.0358, 0.2186], ["Mn", "1a", 0.7449, 0.3222, 0.2169], ["Mn", "1a", 0.8882, 0.6086, 0.2175], ["O", "1a", 0.0656, 0.7022, 0.0722], ["O", "1a", 0.0755, 0.3953, 0.7188], ["O", "1a", 0.1438, 0.3548, 0.3521], ["O", "1a", 0.2205, 0.0148, 0.0738], ["O", "1a", 0.2599, 0.6789, 0.7092], ["O", "1a", 0.3125, 0.6125, 0.3637], ["O", "1a", 0.3465, 0.2893, 0.0866], ["O", "1a", 0.4262, 0.9237, 0.3532], ["O", "1a", 0.4422, 0.5517, 0.7281], ["O", "1a", 0.4865, 0.5808, 0.083], ["O", "1a", 0.574, 0.2075, 0.3518], ["O", "1a", 0.6349, 0.8626, 0.084], ["O", "1a", 0.7151, 0.4965, 0.3494], ["O", "1a", 0.7482, 0.1735, 0.0719], ["O", "1a", 0.8025, 0.0525, 0.7255], ["O", "1a", 0.8138, 0.895, 0.7103], ["O", "1a", 0.8419, 0.7702, 0.3636], ["O", "1a", 0.9176, 0.4325, 0.0829], ["O", "1a", 0.9638, 0.3237, 0.7213], ["O", "1a", 0.9953, 0.0859, 0.3631]], "relaxed_in": "r²SCAN+U+rVV10 (U = 1.7 eV on Mn)", "starting_structure": "a calculated one from the Alexandria database"}, "ground_state": {"method": "r²SCAN+U+rVV10", "program": "dft", "energy_above_hull_meV_per_atom": 76, "magnetic_order": "ferrimagnetic", "kind_of_order_is_decided_in_this_method": false}, "notes_on_the_results": {"notes": ["Every transition is moved up by 1.45 eV, which makes the least direct gap 3.42 eV, as in HSE06. That is also its band gap, to within 0.02 eV.", "The transition across r²SCAN+U+rVV10's least direct gap, at the zone-boundary point k = (0, 0.5, 0), is forbidden or nearly so: its Kane energy 2|p|²/m is under 0.01 eV. The first transition at that point whose mean Kane energy is 1 eV or more lies 1.40 eV higher.", "Some polarisation reaches 1 per μm at 3.46 eV, and at 3.71 eV all of them do, a spread of 0.25 eV. The first polarisation lies at 40° from a and the last at 20° from c, 76° apart. In between, the strongest absorption falls back to 1.0 per μm, at 3.60 eV.", "Up to 10 eV, the mean ε₂, smoothed by 0.1 eV, has peaks of 6.7 at 5.7 eV, 5.0 at 6.6 eV and 3.8 at 9.1 eV.", "The mean indices, the absorption, its onsets and the efficiency are from n and k averaged over the three principal polarisations, whose permittivities are the eigenvalues of the complex tensor. The electronic permittivity is the mean of those eigenvalues in the static limit, and so needn't be the mean index squared.", "The remaining notes are on the crystal's structure and ground state.", "The crystal's relaxation moved far from the starting structure.", "The crystal's relaxation began in space group R-3 with 28 atoms in the primitive cell, and didn't keep that symmetry.", "The crystal holds O₂ or O₃ units that are hardly reduced. They gain from oxygen's fitted energy without having reacted, so it looks more stable than it is.", "The magnetic order is undecided, since the lowest states are too close to rank with confidence."]}, "run_times": {"this_property": ["HSE06 single point with band energies (28 atoms, 3×3×3 k-mesh, bands at 9 k-points, spin-polarised): 3.5 min on 16 vCPUs (Intel Xeon).", "PBEsol+U single point (28 atoms, 8 k-points, spin-polarised): 25 s on 4 vCPUs (Intel Xeon).", "PBEsol+U single point (28 atoms, 8 k-points, spin-polarised): 17 s on 16 vCPUs (Intel Xeon).", "HSE06 single point with band energies, 2 runs (28 atoms, 3×3×3 k-mesh, bands at 9 k-points, spin-polarised): 15 to 80 min each on 16 vCPUs (Intel Xeon).", "PBEsol+U search for the lowest filling of the orbitals (28 atoms, 8 k-points, spin-polarised, light settings): 45 s on 4 vCPUs (Intel Xeon).", "r²SCAN+U+rVV10 single point with independent-particle optics, 2 runs (28 atoms, 100 k-points, spin-polarised): 11 min (1 k-point for the optics, 69 empty bands) and 88 min (109 empty bands, k·p interpolation between the k-points) on 16 vCPUs (Intel Xeon).", "Together these used 53 vCPU-hours."]}}